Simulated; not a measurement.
{"formula": "Y4C2As", "space_group": "Cmcm", "property": "Bader charges", "method": {"name": "r²SCAN, with Bader's analysis of the density", "program": "our DFT code", "known_error": "In our tests on over 100 crystals, our DFT code's and VASP's mean charges of an element differed by 0.01 e in the median, and by about 0.3 e at most, in perchlorates, where our DFT code's match a calculation with all the electrons."}, "notes": ["Sites are numbered by element in the order of the structure's list, and are given only where an element's atoms differ by 0.05 e or more.", "A Bader charge is not an oxidation state: in a salt it's usually smaller, and in an alloy it also counts how the atoms share the space.", "Our own script averages the atoms' charges, and gives any maximum of the density on a bond between two like atoms of a non-metal or metalloid to those atoms.", "Electrons between the atoms, as in an electride, count as an atom's unless the density has a maximum there.", "The remaining notes are on the crystal's structure and ground state.", "r²SCAN can give a metal moments that are too large, or that the real one lacks, and can choose the wrong order."], "caution": "The crystal's structure or ground state is in some doubt; see the notes after the results.", "values": {"mean_charges_e": {"Y": 1.67, "C": -2.31, "As": -1.96}, "charges_of_unlike_sites_e": {"Y1": 1.84, "Y2": 1.55, "Y3": 1.65}, "mean_basin_volumes_Å3": {"Y": 16.2, "C": 21.6, "As": 33.7}, "electrons_outside_the_atoms_per_formula_unit": 0.11}, "structure": {"cell": {"a": 3.775, "b": 12.135, "c": 12.483}, "sites": [["Y", "4a", 0, 0, 0], ["Y", "4c", 0, 0.4344, 0.25], ["Y", "8f", 0, 0.2645, 0.6078], ["C", "8f", 0, 0.3645, 0.0596], ["As", "4c", 0, 0.111, 0.25]], "relaxed_in": "r²SCAN", "starting_structure": "a calculated one from the Alexandria database"}, "ground_state": {"method": "r²SCAN", "program": "our DFT code", "energy_above_hull_meV_per_atom": 0, "magnetic_order": "ferromagnetic", "kind_of_order_is_decided_in_this_method": false}, "notes_on_the_results": {"notes": ["The density has maxima away from the nuclei, whose 0.11 electrons per formula unit belong to no atom.", "The remaining notes are on the crystal's structure and ground state.", "The magnetic order is undecided, since a rougher run with opposed spins, which are slight within the atomic spheres, ended near or below parallel spins and wasn't followed up."]}, "run_times": {"this_property": ["Our DFT code, r²SCAN single point with Bader charges (14 atoms, 324 k-points, spin-polarised): 39 s on 16 vCPUs (AMD EPYC)."]}}